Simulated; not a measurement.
{"formula": "Sr2Bi2O5", "space_group": "Pnma", "property": "Bader charges", "method": {"name": "r²SCAN, with Bader's analysis of the density", "program": "our DFT code", "known_error": "In our tests on over 100 crystals, our DFT code's and VASP's mean charges of an element differed by 0.01 e in the median, and by about 0.3 e at most, in perchlorates, where our DFT code's match a calculation with all the electrons."}, "notes": ["Sites are numbered by element in the order of the structure's list, and are given only where an element's atoms differ by 0.05 e or more.", "A Bader charge is not an oxidation state: in a salt it's usually smaller, and in an alloy it also counts how the atoms share the space.", "Our own script averages the atoms' charges, and gives any maximum of the density on a bond between two like atoms of a non-metal or metalloid to those atoms.", "The values leave out spin–orbit coupling."], "caution": "The crystal's structure or ground state is in some doubt; see the notes after the results.", "structure": {"cell": {"a": 14.385, "b": 6.185, "c": 7.671}, "sites": [["Sr", "4c", 0.0533, 0.25, 0.1233], ["Sr", "4c", 0.0661, 0.25, 0.6267], ["Bi", "4c", 0.3089, 0.25, 0.369], ["Bi", "4c", 0.3161, 0.25, 0.8836], ["O", "4c", 0.258, 0.25, 0.6282], ["O", "8d", 0.0864, 0.5102, 0.3674], ["O", "8d", 0.0929, 0.511, 0.882]], "relaxed_in": "r²SCAN", "starting_structure": "a calculated one from the Materials Project"}, "values": {"mean_charges_e": {"Sr": 1.63, "Bi": 1.65, "O": -1.31}, "charges_of_unlike_sites_e": {"O1": -1.26, "O2": -1.33, "O3": -1.33}, "mean_basin_volumes_Å3": {"Sr": 17.6, "Bi": 24.2, "O": 17.4}}, "ground_state": {"method": "r²SCAN", "program": "our DFT code", "energy_above_hull_meV_per_atom": 0, "magnetic_order": "none"}, "notes_on_the_results": {"notes": ["The remaining notes are on the crystal's structure and ground state.", "Learned potentials relaxed some other structures of this formula and put them higher, and DFT didn't calculate them, so one may still be lower.", "Without spin–orbit coupling, a wide gap in r²SCAN of an oxide of Bi is typically within about 10% of the measured edge of absorption."]}, "run_times": {"this_property": ["Our DFT code, r²SCAN single point with Bader charges (36 atoms, 60 k-points): 18 s on 16 vCPUs (AMD EPYC)."]}}